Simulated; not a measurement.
{"formula": "MgNiIrSn", "space_group": "I-4m2", "property": "electric field gradients and quadrupole couplings", "method": {"name": "r²SCAN", "program": "our DFT code", "known_error": "These runs use's own PAW data, which differ from the ground state's."}, "notes": ["The gradients are for atoms at rest. Vzz is the tensor's principal value of largest size. A coupling is the size of eQVzz/h, for the isotope's tabulated quadrupole moment Q (Stone, IAEA, INDC(NDS)-0833, 2021).", "Spin–orbit coupling is left out, which can move the gradients at and beside Ir and Sn. In our tests it moved some heavy elements' by next to nothing, and Bi's in Bi₂Se₃ by over half."], "caution": "Some of these results are doubtful; see the notes after them.", "structure": {"cell": {"a": 4.143, "c": 7.066}, "sites": [["Mg", "2a", 0, 0, 0], ["Ni", "2c", 0, 0.5, 0.25], ["Ir", "2d", 0, 0.5, 0.75], ["Sn", "2b", 0, 0, 0.5]], "relaxed_in": "r²SCAN", "starting_structure": "a calculated one from the Alexandria database"}, "values": {"sites": {"Mg": {"Vzz_1e21_V_per_m2": -0.68, "asymmetry": 0.0, "isotope": "25Mg", "quadrupole_coupling_size_MHz": 3.25, "highest_NQR_line_MHz": 0.976}, "Ni": {"Vzz_1e21_V_per_m2": -0.67, "asymmetry": 0.0, "isotope": "61Ni", "quadrupole_coupling_size_MHz": 2.64, "highest_NQR_line_MHz": 1.32}, "Ir": {"Vzz_1e21_V_per_m2": 6.86, "asymmetry": 0.0, "Vzz_axis": "along c", "isotope": "191Ir", "quadrupole_coupling_size_MHz": 135, "highest_NQR_line_MHz": 67.6}, "Sn": {"Vzz_1e21_V_per_m2": -1.27, "asymmetry": 0.0}}}, "ground_state": {"method": "r²SCAN", "program": "our DFT code", "energy_above_hull_meV_per_atom": 51, "magnetic_order": "none"}, "notes_on_the_results": {"notes": ["By Löwdin's projections in our DFT code, Ir's d orbitals hold 8.46 electrons, and dxy + dx²−y² − (dxz + dyz)/2 − dz² is 0.00, with z along the axis of Vzz. These counts move charge from anions to cations, so they compare only between sites with like neighbours, and to about 0.03 electron. A positive imbalance makes Vzz more positive, but uneven p orbitals, which aren't counted, often outweigh it.", "The gradient at Ir is less sure than the known error says.", "The gradient at Ni is less sure than the known error says. In our repeats of gradients over 0.3 × 10²¹ V/m² that passed our other checks, our DFT code's and VASP's sizes differed by over a quarter at 17 of 48 sites of Ni, against 4% of the sites of most other elements.", "At Mg, Ni and Sn, a coarser mesh of k-points may change the gradient by up to a quarter, or by 0.04 × 10²¹ V/m² where it is small."]}, "run_times": {"this_property": ["Our DFT code, r²SCAN single point with electric field gradients (4 atoms, 18,000 k-points): 93 s on 4 vCPUs (Intel Xeon).", "Our DFT code, r²SCAN single point with electric field gradients on a coarser k-mesh as a check (4 atoms, 6,400 k-points): 56 s on 4 vCPUs (Intel Xeon).", "Our DFT code, r²SCAN single point (4 atoms, 3,456 k-points): 42 s on 4 vCPUs (Intel Xeon).", "Together these used 13 vCPU-minutes."]}}